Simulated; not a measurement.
{"formula": "Ta3Nb2W", "space_group": "Imma", "property": "orbital make-up of the electronic states", "method": {"name": "r²SCAN, with Löwdin's projections of the states", "program": "our DFT code", "known_error": "In our tests on 61 crystals, our DFT code and VASP agreed within 0.05 eV on a centre and 1 point on a share nine times in ten, but another choice of orbitals often changes a share by 10 to 60% of itself, and typically moves a centre by 0.1 eV, or by 0.3 for an early metal's d and 0.7 for a metal's p."}, "notes": ["Our DFT code projects the states on free atoms' orbitals, made orthogonal by Löwdin's method, and our own script averages over energy, so counts and shares are approximate.", "A shell's centre is the mean energy of the middle 80% of its filled states, over all its element's atoms, and its marks are the means around their 10% and 90% points. Its count includes its share of the bonds, so a formally empty shell has one too.", "Energies are from the Fermi level, and states are counted down to −17 eV. A shell may have gaps between its marks, so its centre is a mean and needn't be a level. Weight in a distant band can pull a mark far out, and the centre too.", "Densities of states are of both spins, and are converged to about 5%, except beside narrow peaks and in dips. Those at the Fermi level are averaged over about 0.1 eV, so beside a steep edge they take in its tail.", "The rest of the states lies in shells that aren't named, such as most elements' outer s, or in no orbital, as between the atoms. Most metals' empty p shells aren't projected on, so their neighbours' counts and shares take in part of that weight.", "These states are calculated without spin–orbit coupling, which would split Ta 5d and W 5d."], "values": {"filled_shells": {"Ta 5d": {"electrons_per_atom": 4.0, "centre_eV": -1.8, "lower_mark_eV": -3.8, "upper_mark_eV": -0.3}, "Nb 4d": {"electrons_per_atom": 4.3, "centre_eV": -1.73, "lower_mark_eV": -3.8, "upper_mark_eV": -0.3}, "W 5d": {"electrons_per_atom": 5.0, "centre_eV": -1.98, "lower_mark_eV": -3.9, "upper_mark_eV": -0.5}}, "states_at_the_fermi_level_per_eV_per_atom": 1.1, "mean_states_per_eV_per_atom_in_ranges_from_the_fermi_level": {"−1.5 to 0 eV": 1.38, "−0.3 to 0 eV": 1.36, "0 to 0.3 eV": 0.96, "0 to 1.5 eV": 0.55}, "shares_at_the_fermi_level_percent": {"Ta 5d": 40, "Nb 4d": 35, "W 5d": 11, "the rest": 14}, "states_at_the_fermi_level_per_eV_per_atom_of_its_element": {"Ta 5d": 0.87, "Nb 4d": 1.14, "W 5d": 0.76}}, "structure": {"cell": {"a": 4.626, "b": 6.565, "c": 13.912}, "sites": [["Ta", "4a", 0, 0, 0], ["Ta", "8h", 0, 0.0076, 0.3313], ["Nb", "4e", 0, 0.25, 0.5014], ["Nb", "4e", 0, 0.25, 0.8326], ["W", "4e", 0, 0.25, 0.1662]], "relaxed_in": "r²SCAN", "starting_structure": "a calculated one from the Alexandria database"}, "ground_state": {"method": "r²SCAN", "program": "our DFT code", "energy_above_hull_meV_per_atom": 18, "magnetic_order": "none"}, "notes_on_the_results": {"notes": ["Within 1.5 eV of the Fermi level the density of states, per eV and atom and averaged over about 0.1 eV, is highest (1.69) at −0.35 eV. It stays above half of that from −1.98 to +0.28 eV, which reaches beyond those 1.5 eV. Within 1.5 eV of the Fermi level it is lowest (0.33) at +1.05 eV."]}, "run_times": {"this_property": ["Our DFT code, r²SCAN single point with density of states (12 atoms, 8×8×8 k-mesh, 15×15×15 k-mesh for the density of states): 60 s on 16 vCPUs (AMD EPYC)."]}}